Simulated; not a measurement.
{"formula": "BaLaCr2O8", "space_group": "C2", "property": "plasma frequency and Fermi velocity", "method": {"name": "r²SCAN+U (U = 1 eV on Cr)", "program": "The DFT code and BoltzTraP2 26.3.1", "known_error": "In our tests on 28 metals, its plasma frequencies missed the measured ones by 13% in the median and were mostly too high, most of all in the magnets Fe and FeSn, at 1.7 and 2.6 times the measured."}, "notes": ["BoltzTraP2 interpolated the bands from 690 irreducible k-points. The sums over the Fermi surface are at 300 K, without spin–orbit coupling. The plasma frequency is Drude's, unscreened. All electrons are taken to have one mean free path λ, which isn't calculated. Correlations that make electrons heavier are left out.", "These figures depend on the U, and this method can leave a real Mott insulator metallic.", "These are the figures of the magnetic order that is given, and can change much with that order.", "The remaining notes are on the crystal's structure and ground state.", "r²SCAN+U can choose the wrong magnetic order, or give one to a crystal that really has none."], "caution": "Some of these results are doubtful; see the notes after them.", "structure": {"cell": {"a": 9.862, "b": 5.712, "c": 7.815, "beta": 90.13}, "sites": [["Ba", "2a", 0, 0, 0], ["La", "2b", 0, 0.0491, 0.5], ["Cr", "4c", 0.1664, 0.5384, 0.7839], ["O", "4c", 0.0858, 0.2903, 0.7301], ["O", "4c", 0.0858, 0.769, 0.6976], ["O", "4c", 0.1679, 0.581, 0.9896], ["O", "4c", 0.1735, 0.0283, 0.2881]], "relaxed_in": "r²SCAN+U (U = 1 eV on Cr)", "starting_structure": "a calculated one from the Alexandria database"}, "values": {"plasma_frequency_eV": 0.67, "rms_fermi_velocity_1e5_m_per_s": 0.76, "resistivity_times_mean_free_path_1e-16_ohm_m2": 91.7, "lowest_plasma_frequency_eV": 0.2, "highest_plasma_frequency_eV": 0.92, "resistivity_times_mean_free_path_along_best_axis_1e-16_ohm_m2": 47.9, "resistivity_times_mean_free_path_along_worst_axis_1e-16_ohm_m2": 655, "spin_polarisation_of_current_percent": 100}, "ground_state": {"method": "r²SCAN+U", "program": "dft", "energy_above_hull_meV_per_atom": 116, "magnetic_order": "ferromagnetic", "kind_of_order_is_decided_in_this_method": false}, "notes_on_the_results": {"notes": ["The plasma frequency is 0.92 eV along a, 0.67 along b and 0.20 along c, with a root mean square of 0.67.", "The resistivity times λ is 47.9 × 10⁻¹⁶ Ω m² along a, 96.9 along b and 655 along c, with a harmonic mean of 91.7.", "The mean plasma frequency is 0.67 eV for the majority spin and 0.00 eV for the minority spin, which add in squares. In these sums the two spins have 0.54 and 0.00 states per eV and atom. With one relaxation time, the current's spin polarisation is 100%, in favour of the majority spin.", "A plasma frequency under 0.2 eV may be mostly the k-mesh's noise.", "The remaining notes are on the crystal's structure and ground state.", "The crystal's relaxation began in space group P-3m1 with 12 atoms in the primitive cell, and didn't keep that symmetry.", "The magnetic order is undecided, since the lowest states are too close to rank with confidence.", "The ground state's Fermi level lies about 0.2 eV above a gap of about 2.4 eV, with 1 electron between them for every 12 atoms.", "The crystal comes out as a metal with its U, which suits insulators: a U favours moments, and an order of charges or orbitals that would open a gap can be missed."]}, "run_times": {"this_property": ["r²SCAN+U single point with band energies, 5 runs (12 atoms, 576 k-points, spin-polarised): from 38 s (bands at 320 k-points) to 2.3 min (bands at 277 k-points) on 16 vCPUs, summing to 6.3 min.", "BoltzTraP2, band interpolation and Boltzmann transport, 3 runs (12 atoms, 4 bands): from 4 s (93 irreducible k-points) to 7 s (690 irreducible k-points) on 4 vCPUs (AMD EPYC), summing to 15 s.", "Together these used 1.7 vCPU-hours."]}}